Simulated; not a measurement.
{"formula": "Er2Cr2C3", "space_group": "C2/m", "property": "plasma frequency and Fermi velocity", "method": {"name": "r²SCAN", "program": "Our DFT code and BoltzTraP2 26.3.1", "known_error": "In our tests on 28 metals, its plasma frequencies missed the measured ones by 13% in the median and were mostly too high, most of all in the magnets Fe and FeSn, at 1.7 and 2.6 times the measured."}, "notes": ["BoltzTraP2 interpolated the bands from 824 irreducible k-points. The sums over the Fermi surface are at 300 K, without spin–orbit coupling. The plasma frequency is Drude's, unscreened. All electrons are taken to have one mean free path λ, which isn't calculated. Correlations that make electrons heavier are left out.", "These are the figures of the magnetic order that is given, and can change much with that order.", "The remaining notes are on the crystal's structure and ground state.", "Er is calculated as trivalent, with its 4f electrons held in the core, so their moment and levels are left out. Its PAW file is pslibrary's, regenerated with an added f projector that was set by agreement with VASP.", "r²SCAN can give a metal moments that are too large, or that the real one lacks, and can choose the wrong order."], "values": {"plasma_frequency_eV": 2.19, "rms_fermi_velocity_1e5_m_per_s": 2.61, "resistivity_times_mean_free_path_1e-16_ohm_m2": 27.5, "lowest_plasma_frequency_eV": 1.53, "highest_plasma_frequency_eV": 3.02, "resistivity_times_mean_free_path_along_best_axis_1e-16_ohm_m2": 14.8, "resistivity_times_mean_free_path_along_worst_axis_1e-16_ohm_m2": 54.3}, "structure": {"cell": {"a": 10.386, "b": 3.353, "c": 5.48, "beta": 106.03}, "sites": [["Er", "4i", 0.393, 0, 0.6834], ["Cr", "4i", 0.1555, 0, 0.8871], ["C", "2a", 0, 0, 0], ["C", "4i", 0.2845, 0, 0.232]], "relaxed_in": "r²SCAN", "starting_structure": "a calculated one from the Materials Project"}, "ground_state": {"method": "r²SCAN", "program": "our DFT code", "energy_above_hull_meV_per_atom": 0, "magnetic_order_without_4f_moments": "antiferromagnetic"}, "notes_on_the_results": {"notes": ["The plasma frequency is 3.02 eV along b, 1.71 at 12° from c and 1.53 at 12° from the normal to the bc plane, with a root mean square of 2.19. On their own k-mesh, these sums have 0.35 states per eV and atom at the Fermi level.", "The resistivity times λ is 14.8 × 10⁻¹⁶ Ω m² along b, 43.1 at 5° from c and 54.3 at 5° from the normal to the bc plane, with a harmonic mean of 27.5."]}, "run_times": {"this_property": ["Our DFT code, r²SCAN single point with band energies, 6 runs (14 atoms, 486 k-points, spin-polarised): from 20 s (bands at 112 k-points) to 37 s (bands at 320 k-points) on 16 vCPUs (AMD EPYC), summing to 3.1 min.", "BoltzTraP2, band interpolation and Boltzmann transport, 3 runs (14 atoms): from 4 s (12 bands, 112 irreducible k-points) to 7 s (14 bands, 824 irreducible k-points) on 4 vCPUs (AMD EPYC), summing to 16 s.", "Together these used 51 vCPU-minutes."]}}